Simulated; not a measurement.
{"title": "SiH₄(g) → SiH₃* + H*, at the two atoms of one dimer (bare Ge and bare Sn) on otherwise H-covered Ge(001)-2×1", "sort": "dissociative adsorption", "process": "epitaxy on Ge from the vapour, or its doping, pretreatment or contamination", "equation": "SiH₄(g) → SiH₃* + H*", "surface": "H-covered Ge(001)-2×1: rows of dimers, eight to a cell. Each dangling bond bears H, except at the reacting site. The site is the two atoms of one dimer (Ge and Sn), which are bare. What it costs to uncover a site isn't counted. In the equation, * marks a group on the surface.", "molecules": ["silane"], "series": [{"series": "dissociative adsorption, as the site's atoms change (reaction: SiH₄(g) → SiH₃* + H*; crystal: Ge; face: (001)-2×1; cover of the other sites: H; site: the two atoms of one dimer)", "what_changes": "the site's atoms", "here": "at the two atoms of one dimer (bare Ge and bare Sn)"}, {"series": "dissociative adsorption, as the cover of the other sites changes (reaction: SiH₄(g) → SiH₃* + H*; crystal: Ge; face: (001)-2×1; at the two atoms of one dimer (bare Ge and bare Sn))", "what_changes": "the cover of the other sites", "here": "H"}, {"series": "dissociative adsorption, as the reaction changes (crystal: Ge; face: (001)-2×1; cover of the other sites: H; at the two atoms of one dimer (bare Ge and bare Sn))", "what_changes": "the reaction", "here": "SiH₄(g) → SiH₃* + H*"}], "method": {"slab": "The slab has 7 atomic layers, and was built at the bulk's r²SCAN+rVV10 lattice constants. Its lowest two layers are held, as is the underside's ending of H. The top's reconstruction and cover were chosen, and weren't tested against others. For this record DFT relaxed all but the 64 held atoms of the slab's 158 (SnGe₁₁₁H₄₆), in a periodic cell of 16.00 by 16.00 Å at 90° (2.56 nm²) that is 27.5 Å high.", "dft": "Plane-wave PAW DFT in our DFT code, with a cutoff of 510 eV (around which the plane waves fade out), the single k-point (0.25, 0.25), Gaussian smearing of 0.02 eV and a dipole correction. Each gas is one molecule in a box, at the same cutoff. Structures were converged on r²SCAN+rVV10's own forces, to 0.03 eV/Å unless a doubt says otherwise, by our optimiser, in which a learned potential only chooses the next point. Each energy is then a single point with a search for lower electronic states, magnetic ones included. The values in HSE06-D3(BJ), rev-vdW-DF2 and RPBE are such single points on r²SCAN+rVV10's structures, and not those methods' own minima or saddles. RPBE has no dispersion term, so can put a state that dispersion binds, as it does a large adsorbed molecule, far too high.", "search": "Paths were searched with the potential PET-MAD (PET-MAD-S 1.6, learned from r²SCAN without spin), with D3(BJ) added. From 2 choices of reacting atoms it relaxed 102 poses with the bonds half made, tried to climb from 18 of them to saddles, and drove the bonds from 26 other starts, and found 20 paths, repeats included. The choices were of these sorts: SiH₃ goes to the Ge atom and H to the Sn atom; SiH₃ goes to the Sn atom and H to the Ge atom. One of the lowest paths was then tried in DFT. Each saddle has a negative curvature in DFT, and was followed down on both sides. A lower path, or another reaction altogether, may exist. Any barrier between the gas and the path's start wasn't searched for in DFT.", "clusters": "A value “on a cluster” is the slab's in HSE06-D3(BJ), plus the named method's less HSE06-D3(BJ)'s on H16Ge8SiSn, which is cut from each structure around the reacting atoms, with H on its 12 cut bonds. A gas is its own cluster. Those runs are our DFT code's, all-electron and scalar-relativistic, with the functionals in x2c-TZVPPall with added diffuse functions, and with no counterpoise correction. Whatever the cluster leaves out, such as most of a molecule's binding by dispersion, stays the hybrid's. As a test of the cut, the change from r²SCAN+rVV10 to HSE06-D3(BJ) in the barrier differs by 0.03 eV between cluster and slab, or 2% of that value.", "zero_point_terms": "They are harmonic, from the vibrations of 11 atoms at and around the reacting bonds, with all the others held. Each is for r²SCAN+rVV10's own states, and needn't suit a method whose value is between others.", "warnings": "The optimiser's points go through the program's interface for dynamics, which can warn of a trajectory's energy whenever the search jumps to an unrelated structure. A real change of electronic state at a given structure shows against its single point, and is then listed as a doubt."}, "known_errors": ["This sort of step missed our check against measurements. Against 3 measured activation energies of hydrides' and HCl's sticking on Si(001) and Ge(001), with zero-point terms added and the lowest of our mechanisms for each, r²SCAN+rVV10 was off by 0.33 eV on average (98% of their mean size), and too low in each. On the same structures the error was 0.26 eV (77%) in HSE06-D3(BJ), 0.21 eV (62%) in rev-vdW-DF2, 0.19 eV (57%) in RPBE. An apparent activation energy of sticking is only a rough measure of the saddle's energy from the gas.", "In 94 random steps of this kind, a second search with two to four times the tries found a path more than 0.1 eV lower, or one with no barrier, in 6, where barriers averaged 1.0 eV. Six slower ones hadn't ended, and neither search can find a mechanism that wasn't among its routes.", "On our structures, mostly of non-metals, VASP's single points repeated 133 of r²SCAN+rVV10's barriers to 0.008 eV on average (1% of their mean size), and 159 reaction energies to 0.012 eV (1%). A finer k-mesh moved such values by under 0.01 eV on average (under 1%), and by 0.17 eV at most.", "Energies are electronic ones, extrapolated to no smearing, with no zero-point, thermal or entropy terms and no spin–orbit coupling. They hold for this slab and coverage, and the slab's size wasn't varied for this case."], "reacting_bonds": {"site_and_mechanism": "SiH₃ goes to the Ge atom and H to the Sn atom", "bonds_to_form": ["Si159–Ge11", "H160–Sn12"], "bonds_to_break": ["Si159–H160"]}, "outcome": "One saddle was found on the path.", "values": [{"quantity": "barrier", "definition": "The energy of the saddle less that of the path's start.", "eV": {"r²SCAN+rVV10": 1.46, "HSE06-D3(BJ)": 1.52, "rev-vdW-DF2": 1.55, "RPBE": 1.64, "ωB97M-V on a cluster": 1.74}, "agreement": "The slab's 3 methods with dispersion span 0.09 eV, or 6% of r²SCAN+rVV10's value.", "zero_point_term_to_add_eV": {"r²SCAN+rVV10": -0.12}}, {"quantity": "saddle's energy from the gas", "definition": "The energy of the saddle less that of the reactants apart. It's negative where the saddle lies below the gas's level.", "eV": {"r²SCAN+rVV10": 1.15, "HSE06-D3(BJ)": 1.12, "rev-vdW-DF2": 1.3, "RPBE": 1.71, "ωB97M-V on a cluster": 1.37}, "agreement": "The slab's 3 methods with dispersion agree on the sign, and span 0.18 eV, or 16% of r²SCAN+rVV10's value. RPBE, without dispersion, has the same sign as r²SCAN+rVV10.", "zero_point_term_to_add_eV": {"r²SCAN+rVV10": -0.09}}, {"quantity": "reverse barrier", "definition": "The energy of the saddle less that of the path's end.", "eV": {"r²SCAN+rVV10": 2.48, "HSE06-D3(BJ)": 2.56, "rev-vdW-DF2": 2.23, "RPBE": 2.31, "ωB97M-V on a cluster": 2.82}, "agreement": "The slab's 3 methods with dispersion span 0.33 eV, or 13% of r²SCAN+rVV10's value.", "zero_point_term_to_add_eV": {"r²SCAN+rVV10": -0.1}}, {"quantity": "largest rise", "definition": "Each method's own largest rise from one state to a later one, between the reactants and the products, among the states that it calculated. In r²SCAN+rVV10 it's from the path's start to the saddle.", "eV": {"r²SCAN+rVV10": 1.46, "HSE06-D3(BJ)": 1.52, "rev-vdW-DF2": 1.55, "RPBE": 1.71, "ωB97M-V on a cluster": 1.74}, "agreement": "The slab's 3 methods with dispersion span 0.09 eV, or 6% of r²SCAN+rVV10's value.", "zero_point_term_to_add_eV": {"r²SCAN+rVV10": -0.12}}, {"quantity": "adsorption energy", "definition": "The energy of the path's start less that of the reactants apart. It's negative where the gas binds, before it reacts. Only places near the reacting sites were searched.", "eV": {"r²SCAN+rVV10": -0.3, "HSE06-D3(BJ)": -0.4, "rev-vdW-DF2": -0.25, "RPBE": 0.08, "ωB97M-V on a cluster": -0.36}, "agreement": "The slab's 3 methods with dispersion agree on the sign, and span 0.15 eV, or 50% of r²SCAN+rVV10's value. RPBE, without dispersion, has the opposite sign to r²SCAN+rVV10.", "zero_point_term_to_add_eV": {"r²SCAN+rVV10": 0.03}}, {"quantity": "reaction energy", "definition": "The energy of the path's end less that of the reactants apart. It's negative where the step releases energy. The product is the minimum in which this path ends, and may not be the lowest.", "eV": {"r²SCAN+rVV10": -1.33, "HSE06-D3(BJ)": -1.44, "rev-vdW-DF2": -0.93, "RPBE": -0.6, "ωB97M-V on a cluster": -1.45}, "agreement": "The slab's 3 methods with dispersion agree on the sign, and span 0.51 eV, or 38% of r²SCAN+rVV10's value. RPBE, without dispersion, has the same sign as r²SCAN+rVV10.", "zero_point_term_to_add_eV": {"r²SCAN+rVV10": 0.01}}], "rate_constants": {"about": "log₁₀ of rates in s⁻¹ over one saddle at one site, by harmonic transition-state theory. Each takes its method's energies, and r²SCAN+rVV10's quantum vibrations of the atoms that the zero-point terms cover, with those under 50 cm⁻¹ raised to that. The spread is that of the methods with dispersion. It isn't the whole error, since tunnelling, other paths, anharmonic motion and the other atoms' entropy are left out. None is given where a barrier is too low for the theory, or from a molecule that the method binds by under 3kT. They haven't been checked against measurements, and aren't rates of growth or etching.", "tables": [{"of": "From the gas over the saddle. It's for a free site and an ideal gas at 1 Torr, and holds while adsorbed molecules mostly desorb again. None is given where they would mostly fill the site.", "rates": [{"celsius": 300, "log10_per_second": {"r²SCAN+rVV10": -6.9, "HSE06-D3(BJ)": -6.7, "rev-vdW-DF2": -8.2, "RPBE": -11.9, "ωB97M-V on a cluster": -8.9}, "spread_in_decades": 2.2}, {"celsius": 400, "log10_per_second": {"r²SCAN+rVV10": -5.5, "HSE06-D3(BJ)": -5.2, "rev-vdW-DF2": -6.5, "RPBE": -9.7, "ωB97M-V on a cluster": -7.1}, "spread_in_decades": 1.9}, {"celsius": 500, "log10_per_second": {"r²SCAN+rVV10": -4.3, "HSE06-D3(BJ)": -4.1, "rev-vdW-DF2": -5.3, "RPBE": -8.0, "ωB97M-V on a cluster": -5.8}, "spread_in_decades": 1.7}]}, {"of": "From the path's start over the saddle. The molecule can desorb instead, so this doesn't rank gases by how readily they react.", "rates": [{"celsius": 300, "log10_per_second": {"r²SCAN+rVV10": -0.2, "HSE06-D3(BJ)": -0.7, "rev-vdW-DF2": -1.0, "RPBE": null, "ωB97M-V on a cluster": -2.6}, "spread_in_decades": 2.4}, {"celsius": 400, "log10_per_second": {"r²SCAN+rVV10": 1.6, "HSE06-D3(BJ)": 1.1, "rev-vdW-DF2": 0.9, "RPBE": null, "ωB97M-V on a cluster": -0.5}, "spread_in_decades": 2.1}, {"celsius": 500, "log10_per_second": {"r²SCAN+rVV10": 2.9, "HSE06-D3(BJ)": 2.5, "rev-vdW-DF2": 2.3, "RPBE": null, "ωB97M-V on a cluster": 1.1}, "spread_in_decades": 1.8}]}, {"of": "Backwards from the path's end over the saddle.", "rates": [{"celsius": 300, "log10_per_second": {"r²SCAN+rVV10": -8.5, "HSE06-D3(BJ)": -9.2, "rev-vdW-DF2": -6.3, "RPBE": -7.0, "ωB97M-V on a cluster": -11.5}, "spread_in_decades": 5.2}, {"celsius": 400, "log10_per_second": {"r²SCAN+rVV10": -5.4, "HSE06-D3(BJ)": -5.9, "rev-vdW-DF2": -3.5, "RPBE": -4.1, "ωB97M-V on a cluster": -7.9}, "spread_in_decades": 4.4}, {"celsius": 500, "log10_per_second": {"r²SCAN+rVV10": -3.0, "HSE06-D3(BJ)": -3.5, "rev-vdW-DF2": -1.4, "RPBE": -1.9, "ωB97M-V on a cluster": -5.2}, "spread_in_decades": 3.8}]}]}, "notes": ["HSE06-D3(BJ)'s values, and those on a cluster that build on them, are less sure, since the program warned of the path's start (dispersion reference change)."], "states": {"about": "All of these are r²SCAN+rVV10's, unless a key names another method. An atom's number is its place in the cell, and a bonded neighbour is any atom within about 1.3 times the sum of the covalent radii, which at a saddle can be a mere contact. Energies count from the surface before the step, with any arriving gas far away. An imaginary wavenumber is from DFT's curvature along a direction that the optimiser's model gave, so its size is a lower limit. Stiff vibrations are the harmonic ones above 1300 cm⁻¹, of the atoms around the reacting bonds alone. Bader's charges are left out where their basins were doubtful, and on a slab with covalent bonds between like atoms, where their signs can mislead. Löwdin's are on another scale, and are too positive by the electrons that their orbitals miss, as their mean shows. A slab's gap and edges are those of the whole thin slab at its k-points, surface states and underside included, so they aren't the material's own. Those points omit Γ, so they can overstate even the slab's gap, and serve only to compare states. Where a molecule has no bound empty level, its LUMO is a state of its box. The dipole is the whole cell's, and is positive where its positive end is on top.", "in_order": [{"state": "the surface before the step", "is": "a minimum", "bonded_neighbours_Å": {"Ge11": "Ge23 2.43, Ge27 2.43, Sn12 2.73", "Sn12": "Ge28 2.71, Ge24 2.71, Ge11 2.73"}, "loewdin_charges_e": {"Ge11": 0.16, "Sn12": 0.08, "mean of all atoms": 0.03}, "gap_eV": {"r²SCAN+rVV10": 1.05, "HSE06-D3(BJ)": 1.43}, "band_edges_from_the_vacuum_eV": {"r²SCAN+rVV10": {"highest_filled": -5.06, "lowest_empty": -4.02}, "HSE06-D3(BJ)": {"highest_filled": -5.22, "lowest_empty": -3.79}}, "dipole_e_Å": 0.17}, {"state": "the arriving gas", "is": "a molecule of SiH₄", "lengths_Å": {"Si159–H160": 1.48}, "stiff_vibrations_per_cm": [2237, 2242, 2243, 2244], "bonded_neighbours_Å": {"Si159": "H162 1.48, H161 1.48, H160 1.48, H163 1.48", "H160": "Si159 1.48"}, "loewdin_charges_e": {"Si159": 0.56, "H160": -0.08, "mean of all atoms": 0.05}, "homo_lumo_gap_eV": {"r²SCAN+rVV10": 8.81, "HSE06-D3(BJ)": 9.0}}, {"state": "the path's start", "is": "a minimum", "energy_eV": -0.3, "lengths_Å": {"Si159–Ge11": 3.2, "H160–Sn12": 3.89, "Si159–H160": 1.48}, "stiff_vibrations_per_cm": [1940, 2232, 2264, 2273], "bonded_neighbours_Å": {"Ge11": "Ge23 2.44, Ge27 2.45, Sn12 2.76", "Sn12": "Ge24 2.71, Ge28 2.71, Ge11 2.76", "Si159": "H162 1.48, H160 1.48, H161 1.48, H163 1.53", "H160": "Si159 1.48"}, "loewdin_charges_e": {"Ge11": 0.14, "Sn12": 0.05, "Si159": 0.62, "H160": -0.05, "mean of all atoms": 0.03}, "gap_eV": {"r²SCAN+rVV10": 1.43, "HSE06-D3(BJ)": 1.82}, "dipole_e_Å": 0.45}, {"state": "the saddle", "is": "a saddle", "energy_eV": 1.15, "lengths_Å": {"Si159–Ge11": 2.97, "H160–Sn12": 1.85, "Si159–H160": 2.05}, "angles_deg": {"H160–Si159–Ge11": 72, "Si159–H160–Sn12": 125}, "imaginary_wavenumber_per_cm": 473, "stiff_vibrations_per_cm": [1568, 2001, 2074], "bonded_neighbours_Å": {"Ge11": "H163 1.74, Ge27 2.44, Ge23 2.44, Sn12 2.67, Si159 2.97", "Sn12": "H160 1.85, Ge24 2.62, Ge28 2.63, Ge11 2.67", "Si159": "H162 1.51, H161 1.52, H163 1.63, Ge11 2.97", "H160": "Sn12 1.85"}, "loewdin_charges_e": {"Ge11": 0.12, "Sn12": 0.24, "Si159": 0.19, "H160": -0.03, "mean of all atoms": 0.03}, "gap_eV": {"r²SCAN+rVV10": 1.57, "HSE06-D3(BJ)": 1.95}, "dipole_e_Å": 0.03, "other_bonds_since_the_reactants": "Ge11–H163 formed"}, {"state": "the path's end", "is": "a minimum", "energy_eV": -1.33, "lengths_Å": {"Si159–Ge11": 2.37, "H160–Sn12": 1.72, "Si159–H160": 4.29}, "stiff_vibrations_per_cm": [1845, 2203, 2215, 2216], "bonded_neighbours_Å": {"Ge11": "Si159 2.37, Ge27 2.45, Ge23 2.45, Sn12 2.67", "Sn12": "H160 1.72, Ge24 2.61, Ge28 2.61, Ge11 2.67", "Si159": "H163 1.49, H162 1.49, H161 1.49, Ge11 2.37", "H160": "Sn12 1.72"}, "loewdin_charges_e": {"Ge11": -0.1, "Sn12": 0.34, "Si159": 0.44, "H160": -0.08, "mean of all atoms": 0.03}, "gap_eV": {"r²SCAN+rVV10": 1.78, "HSE06-D3(BJ)": 2.17}, "dipole_e_Å": 0.2}]}, "structures": {"about": "Positions in Å of the reacting groups and the atoms that hold them, with the vacuum along +z. The slab is periodic in its plane, so two bonded atoms may be printed a cell apart. The minima and saddles are r²SCAN+rVV10's.", "the path's start": "Ge11 8.94 8.00 15.10; Sn12 11.55 8.00 16.01; Ge23 8.09 5.96 14.05; Ge24 11.90 6.07 14.14; Ge27 8.09 10.04 14.05; Ge28 11.90 9.93 14.15; Si159 8.04 8.23 18.16; H160 8.86 7.11 18.67; H161 6.74 8.32 18.85; H162 8.77 9.51 18.20; H163 7.70 7.92 16.71", "the saddle": "Ge11 8.80 8.01 15.19; Sn12 11.43 7.98 15.64; Ge23 8.09 5.95 14.08; Ge24 11.92 5.93 14.09; Ge27 8.07 10.06 14.09; Ge28 11.92 10.06 14.11; Si159 9.04 8.43 18.12; H160 10.89 7.90 17.42; H161 7.66 8.77 18.68; H162 9.32 9.74 17.41; H163 8.40 7.63 16.85", "the path's end": "Ge11 8.60 8.00 15.41; Sn12 11.27 8.00 15.53; Ge23 8.11 6.00 14.08; Ge24 11.91 5.93 14.08; Ge27 8.11 10.00 14.07; Ge28 11.91 10.07 14.08; Si159 7.60 8.06 17.56; H160 11.87 8.00 17.14; H161 6.14 8.28 17.45; H162 8.19 9.17 18.35; H163 7.84 6.77 18.27"}, "run_times": ["relaxations with the learned potential PET-MAD and D3(BJ) (158 atoms): 48 s on 8 vCPUs (AMD EPYC).", "r²SCAN+rVV10 relaxation in our DFT code, with the learned potential PET-MAD choosing the steps, 6 runs (158 to 163 atoms): 99 to 738 s each on 16 vCPUs (AMD EPYC, Intel Xeon).", "r²SCAN+rVV10 single point in our DFT code, with a search for lower electronic states, 9 runs (158 to 163 atoms): 179 to 702 s each on 16 vCPUs (AMD EPYC, Intel Xeon).", "search for the step's paths with the learned potential PET-MAD and D3(BJ) (163 atoms): 3,675 s on 16 vCPUs (AMD EPYC).", "r²SCAN+rVV10 relaxation of a molecule in our DFT code, with the learned potential PET-MAD choosing the steps (5 atoms): 19 s on 8 vCPUs (AMD EPYC).", "r²SCAN+rVV10 single point of a molecule in our DFT code, with a search for lower electronic states (5 atoms): 20 s on 8 vCPUs (AMD EPYC).", "r²SCAN+rVV10 search for saddles and their ends in our DFT code, with the learned potential PET-MAD choosing the steps (163 atoms): 2,593 s on 16 vCPUs (Intel Xeon).", "rev-vdW-DF2 single point of a molecule in our DFT code, with a search for lower electronic states (5 atoms): 10 s on 8 vCPUs (AMD EPYC).", "RPBE single point of a molecule in our DFT code, with a search for lower electronic states (5 atoms): 6 s on 8 vCPUs (AMD EPYC).", "HSE06-D3(BJ) single point of a molecule in our DFT code, with a search for lower electronic states (5 atoms): 15 s on 8 vCPUs (AMD EPYC).", "rev-vdW-DF2 single point in our DFT code, with a search for lower electronic states (158 atoms): 657 s on 16 vCPUs (Intel Xeon).", "RPBE single point in our DFT code, with a search for lower electronic states (158 atoms): 321 s on 16 vCPUs (Intel Xeon).", "HSE06-D3(BJ) single point in our DFT code, with a search for lower electronic states (158 atoms): 40 s on one H100.", "rev-vdW-DF2 single points on 3 structures in our DFT code, with a search for lower electronic states (163 atoms): 2,955 s on 16 vCPUs (Intel Xeon).", "RPBE single points on 3 structures in our DFT code, with a search for lower electronic states (163 atoms): 713 s on 16 vCPUs (Intel Xeon).", "HSE06-D3(BJ) single points on 3 structures in our DFT code, with a search for lower electronic states (163 atoms): 123 s on one H100.", "r²SCAN+rVV10 force constants by finite differences in our DFT code, 4 runs (158 to 163 atoms): 1,089 to 7,552 s each on 16 vCPUs (AMD EPYC, Intel Xeon).", "r²SCAN+rVV10 force constants by finite differences in our DFT code (5 atoms): 48 s on 8 vCPUs (AMD EPYC).", "single points of a molecule or a capped cluster in HSE06-D3(BJ), ωB97M-V, r²SCAN+rVV10, in a triple-zeta basis, in our DFT code, 2 runs (5 to 21 atoms): 3 to 44 s each on 8 vCPUs (AMD EPYC, AMD EPYC 9755).", "single points of a molecule or a capped cluster in HSE06-D3(BJ), ωB97M-V, r²SCAN+rVV10, in a triple-zeta basis, in our DFT code, 3 runs (26 atoms): 38 to 62 s each on 16 vCPUs (AMD EPYC, Intel Xeon)."]}